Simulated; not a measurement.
{"formula": "SrPt2SnSi", "space_group": "P4/nmm", "property": "optical response and colour of a metal", "method": {"name": "r²SCAN", "program": "dft", "known_error": "In our tests on 21 metals, its reflectance near 633 nm missed the measured one by 4 percentage points in the median, but by 19 to 28 in copper, TiN and AuAl₂, and in an earlier test by 38 in VN."}, "notes": ["The spectrum is that of independent particles, without local fields or spin–orbit coupling. The free electrons' damping isn't calculated, but taken as 0.1 eV. The transitions between bands are smeared by 0.1 eV, and their lifetimes, which would smooth peaks and dips, are left out.", "A reflectance is a flat surface's at normal incidence, and the colour is that of its mirror reflection in daylight. They and ε are means over polarisations. The film is free-standing and has that mean ε, and the sunlight is AM1.5G. The sphere is far smaller than the wavelength, and a value for a range is a mean over photon energy.", "The lowest plasmon is taken as the first energy at which ε₁ rises through zero with an ε₂ under 2, or under 5 if that zero is sharp. The strongest peak of energy loss can lie far higher. Over 8 eV ε₁ often grazes zero, so the plasmon can be many eV wide, and another zero could have counted. Its energy hasn't been tested against measurement."], "values": {"unscreened_plasma_energy_of_free_electrons_eV": 4.83, "least_unscreened_plasma_energy_over_polarisations_eV": 3.32, "polarisation_of_plasmon_and_onset": "across c", "lowest_plasmon_eV": 13.56, "interband_onset_eV": null, "reflectance_percent": {"450 nm": 56, "550 nm": 60, "633 nm": 63, "650 nm": 63}, "permittivity_at_633_nm": {"ε1": -9.3, "ε2": 17}, "interband_ε2": {"0.5 eV": 44, "0.75 eV": 38, "1 eV": 34, "1.25 eV": 35, "1.5 eV": 23, "2 eV": 15, "3 eV": 5.4, "5 eV": 7.0}, "plasmonic_quality_−ε1/ε2_at_633_nm": 0.56, "colour_CIELAB": {"L*": 82, "a*": -1, "b*": 5, "C*": 5}, "sunlight_absorbed_by_an_opaque_piece_percent": 36, "daylight_through_a_10_nm_film_percent": 31, "width_of_hyperbolic_range_eV": 0.0, "absorption_of_a_small_sphere_in_water_um2_per_um3": {"400 to 700 nm": 28, "700 to 1350 nm": 5.3}, "mean_interband_ε2_from_800_to_2500_nm": 34}, "structure": {"origin_choice": 2, "cell": {"a": 4.451, "c": 10.327}, "sites": [["Sr", "2c", 0.25, 0.25, 0.2369], ["Pt", "2a", 0.75, 0.25, 0], ["Pt", "2c", 0.25, 0.25, 0.6601], ["Sn", "2b", 0.75, 0.25, 0.5], ["Si", "2c", 0.25, 0.25, 0.89]], "relaxed_in": "r²SCAN", "starting_structure": "a calculated one from the Open Quantum Materials Database"}, "ground_state": {"method": "r²SCAN", "program": "dft", "energy_above_hull_meV_per_atom": 4, "magnetic_order": "none"}, "notes_on_the_results": {"notes": ["The free electrons' plasma energy is 4.83 eV (5.4 across c and 3.3 along c). The plasmon is given for light polarised across c, where the crystal conducts best. That polarisation's ε₁ first rises through zero at 3.51 eV, but with an ε₂ of 6.3 that is too damped to count as a plasmon. The lowest zero that is sharp, or has little loss, is the plasmon at 13.56 eV. By axis, the lowest plasmons are: none under 8 eV (a zero at 3.51 eV is too damped) across c and 3.19 eV (a zero at 0.55 eV is too damped) along c.", "Up to 8 eV, the mean ε₂ of the transitions between bands has a local peak of 7.6 at 5.4 eV. For light polarised across c, the ε₂ of the transitions between bands is already over 1 at 0.3 eV, the lowest energy that is looked at, so no onset is given. A clear window, in which it stays under 1 just above the plasmon, is looked for only where the plasmon lies under 5 eV.", "At 633 nm, by axis, ε is −6.6 + 16i across c and −15 + 18i along c. Depending on the polarisation, it reflects 60% across c and 71% along c, a contrast of 11 points.", "Between 0.5 and 5 eV, a small sphere of it in water absorbs with its most prominent peak at 3.00 eV, where its cross-section for each volume is 60 μm² per μm³ and ε is −2.4 + 3.6i. The sphere's plasmon needs ε₁ near −3.5 and a small ε₂.", "From 5.53 eV to 6.53 eV, ε₁ is negative for one polarisation and positive for another, and that is the widest of several such stretches. But to count as hyperbolic it has to be larger in size than ε₂ in both, and no such range is 0.05 eV wide. Within that stretch it comes nearest at 5.62 eV, where ε is 0.63 + 6.6i across c and −0.84 + 8.3i along c."]}, "run_times": {"this_property": ["r²SCAN single point with independent-particle optics (10 atoms, 294 k-points, 147-point k-mesh for the optics, 157 bands, k·p interpolation between the k-points): 89 s on 4 vCPUs (AMD EPYC)."]}}